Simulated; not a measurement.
{"formula": "Cd2Si2As3P", "space_group": "C2", "property": "surface energy and band edges", "of": {"face": "(1 0 0)", "terminations": ["CdSi, with AsP at 1.32 Å beneath it as cut", "2 As, with CdSi at 1.38 Å beneath it as cut"]}, "method": {"name": "r²SCAN on a slab", "program": "dft"}, "notes": ["The cut breaks 5.8 Cd–As (2.64 Å) and 5.8 Si–As (2.36 Å) bonds per nm², for the two new faces together.", "The slab's two sides differ, so its energy and stress are their means, and any pair of numbers is in the order of the terminations.", "The slab is bare and stoichiometric. A learned potential (PET-OMat) chose its cut.", "The remaining notes are on the crystal's structure and ground state.", "The gap in r²SCAN is typically 20 to 30% too narrow, by our tests."], "caution": "Some of these results are doubtful; see the notes after them.", "values": {"mean_surface_energy_J_per_m2": null, "ionisation_energy_eV": null, "electron_affinity_eV": null}, "structure": {"cell": {"a": 12.241, "b": 5.881, "c": 5.841, "beta": 117.92}, "sites": [["Cd", "4c", 0.1211, 0, 0.8625], ["Si", "4c", 0.1229, 0.5128, 0.378], ["As", "2a", 0, 0.3002, 0], ["As", "4c", 0.2496, 0.7607, 0.2888], ["P", "2b", 0, 0.7113, 0.5]], "relaxed_in": "r²SCAN", "starting_structure": "a calculated one from the Open Quantum Materials Database", "slab": {"atoms": 32, "thickness_A": 21.6, "surface_cell": {"a": 5.84, "b": 5.88, "gamma": 90.0}}}, "ground_state": {"method": "r²SCAN", "program": "dft", "energy_above_hull_meV_per_atom": 3, "magnetic_order": "none"}, "notes_on_the_results": {"notes": ["As cut, the slab has an electric field inside, from a polar cut or from charge that passes between its sides, and it wasn't relaxed. Another termination of this face needn't have one. Such a field tilts a slab's levels, and makes its energy depend on its thickness. So its figures are unreliable, and none is given as a value."], "on_the_method": {"known_error": "None applies, since it gives no value."}}, "run_times": {"this_property": ["The learned potential PET-OMat, first guess at the structure, which DFT may not use (8 atoms): 14 s on 4 vCPUs (Intel Xeon).", "The learned potential PET-OMat, screening and relaxations of candidate slabs, 3 runs (at most 128 atoms): from 54 s (1 face) to 5.7 min (15 faces) on 16 vCPUs, summing to 7.8 min.", "r²SCAN relaxation in a fixed cell, 6 runs (cell with vacuum): from 61 s (48 atoms, 6 k-points, 6 steps) to 2.1 min (72 atoms, 8 k-points, 6 steps) on 16 vCPUs (AMD EPYC), summing to 9.7 min.", "r²SCAN single point, 19 runs: from 18 s (16 atoms, 105 k-points) to 4.7 min (64 atoms, 48 k-points, cell with vacuum) on 16 vCPUs (AMD EPYC), summing to 23 min.", "r²SCAN single point, 4 runs: from 12 s (8 atoms, 60 k-points) to 23 s (8 atoms, 170 k-points) on 4 vCPUs (AMD EPYC), summing to 65 s.", "r²SCAN single point with band energies, 3 runs (cell with vacuum): from 1.9 min (64 atoms, 6 k-points, bands at 17 k-points) to 3.1 min (72 atoms, 10 k-points, bands at 18 k-points) on 16 vCPUs (AMD EPYC), summing to 7.5 min.", "r²SCAN single point with band energies, 2 runs (8 atoms, bands at 1 k-point): 7 s (42 k-points) and 9 s (75 k-points) on 4 vCPUs (AMD EPYC).", "HSE06 single point with band energies (8 atoms, 75 k-points, bands at 5 k-points): 25 s on 16 vCPUs (AMD EPYC).", "HSE06 single point (48 atoms, 6 k-points, cell with vacuum): 40 min on 32 vCPUs (AMD EPYC).", "HSE06 single point, 2 runs (48 atoms, cell with vacuum): 38 min (4 k-points) and 43 min (6 k-points) on 16 vCPUs (AMD EPYC).", "Together these used 56 vCPU-hours.", "These runs were for 5 cuts of its faces together."]}}